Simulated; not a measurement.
{"formula": "CuZn3InS5", "space_group": "P1", "property": "self-trapping of a carrier as a small polaron", "of": {"carrier": "hole"}, "method": {"name": "r²SCAN supercell at one k-point, searched from several distortions in PBEsol, with the carrier's self-interaction avoided by taking its energy from an orbital of the distorted, neutral cell and its forces from a run with a twentieth of it", "program": "VASP 6.6.1, with our DFT code for the permittivities", "known_error": "In 34 cases in oxides and halides, of which only three were free holes, it agreed with measurement on whether a carrier traps itself."}, "notes": ["Only a few of the crystal's bonds and sites were distorted, so a trap elsewhere isn't ruled out.", "The remaining notes are on the crystal's structure and ground state.", "r²SCAN puts Cu's and Ag's filled d levels too high, so such a compound's gap is typically 0.6 to 1.1 eV too narrow, and can close."], "values": {"trapping_energy_eV": 0.0}, "structure": {"cell": {"a": 6.321, "b": 6.658, "c": 10.172, "alpha": 109.11, "beta": 90.02, "gamma": 89.97}, "sites": [["Cu", "1a", 0, 0, 0], ["Cu", "1a", 0.4993, 0.8712, 0.3973], ["Zn", "1a", 0.0033, 0.2028, 0.4015], ["Zn", "1a", 0.4972, 0.265, 0.2067], ["Zn", "1a", 0.496, 0.4629, 0.5892], ["Zn", "1a", 0.4987, 0.6697, 0.0017], ["Zn", "1a", 0.9903, 0.4022, 0.7944], ["Zn", "1a", 0.9972, 0.7995, 0.598], ["In", "1a", 0.499, 0.0616, 0.7994], ["In", "1a", 0.9978, 0.5984, 0.1997], ["S", "1a", 0.3627, 0.9988, 0.0099], ["S", "1a", 0.3657, 0.4143, 0.7971], ["S", "1a", 0.3674, 0.7907, 0.5868], ["S", "1a", 0.3694, 0.1957, 0.3999], ["S", "1a", 0.3907, 0.6001, 0.2006], ["S", "1a", 0.8624, 0.88, 0.4077], ["S", "1a", 0.8675, 0.2478, 0.1984], ["S", "1a", 0.8677, 0.6714, 0.9895], ["S", "1a", 0.8672, 0.4698, 0.5974], ["S", "1a", 0.8913, 0.0678, 0.8014]], "relaxed_in": "r²SCAN", "starting_structure": "a calculated one from the Materials Project"}, "ground_state": {"method": "r²SCAN", "program": "our DFT code", "energy_above_hull_meV_per_atom": 11, "magnetic_order": "none"}, "notes_on_the_results": {"notes": ["The supercell has 80 atoms, and its images lie 12.0 Å apart. In that cell, at one mean-value k-point, away from Γ, VASP relaxed six starting distortions with PBEsol, in which none bound the hole, and then the likeliest of them with r²SCAN. In r²SCAN, at that k-point, the undistorted cell's highest filled orbital is 64% on Cu, 29% on S and 6% on Zn, counting only what lies within spheres about the atoms.", "No self-trapped hole was found. From the likeliest starting structure it spread too far to count as localised in both functionals, even when the forces that it exerts on the atoms were artificially increased. So the trapping energy is given as 0. A large polaron, wider than the cell, isn't ruled out.", "A starting distortion around a single atom was calculated for Cu and S, and for no other element. A lower state may have been missed, since the starting structures covered two of the ten sites of S."]}, "run_times": {"this_property": ["Our DFT code, r²SCAN single point (20 atoms, 24 k-points): 15 s on 4 vCPUs (AMD EPYC 9R45).", "Our DFT code, r²SCAN DFPT Γ-point phonons, permittivity and Born charges with their ground state (20 atoms, 60 k-points, further k-points of its own for the field's response): 7.4 min on 16 vCPUs (AMD EPYC).", "pydefect, finite-size charge corrections: 2 s on 4 vCPUs (AMD EPYC)."]}}